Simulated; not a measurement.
{"formula": "K3LiPa2Se6", "space_group": "C2/m", "property": "altermagnetism and spin splitting", "method": {"name": "r²SCAN+rVV10", "program": "dft", "known_error": "Its classing of a given order agreed with a second analysis for all 137 antiferromagnets in our tests, so it is as sure as the calculated order and structure."}, "notes": ["The values leave out spin–orbit coupling.", "The remaining notes are on the crystal's structure and ground state.", "Few compounds of Pa have been made, so a missing competing phase is likelier than usual.", "A partly filled 5f shell has several states in r²SCAN, and a calculation can end in one that is up to 0.1 eV per atom above the lowest, with another gap and another ranking of the magnetic orders.", "The moments on protactinium are the spins alone, without the orbital moment, which opposes the spin and is usually as large or larger. The real moments on protactinium, and their order, may be quite different, or they may vanish.", "r²SCAN puts the filled 5f levels of protactinium too high and the empty ones too low, so the real gap may be much wider than r²SCAN's.", "With spin–orbit coupling a gap in r²SCAN+rVV10 is usually too narrow, so it needn't be nearer the real one than the gap without.", "r²SCAN+rVV10 can choose the wrong magnetic order, or give one to a crystal that really has none."], "values": {"is_altermagnet": false, "largest_spin_moment_within_a_sphere_μB": 0.98}, "structure": {"cell": {"a": 7.335, "b": 12.708, "c": 7.897, "beta": 107.92}, "sites": [["K", "2a", 0, 0, 0], ["K", "4g", 0, 0.3389, 0], ["Li", "2d", 0, 0.5, 0.5], ["Pa", "4h", 0, 0.1672, 0.5], ["Se", "4i", 0.2268, 0, 0.7062], ["Se", "8j", 0.2414, 0.3283, 0.7092]], "relaxed_in": "r²SCAN+rVV10", "starting_structure": "a calculated one from the Alexandria database"}, "ground_state": {"method": "r²SCAN+rVV10", "program": "dft", "energy_above_hull_meV_per_atom": 1, "magnetic_order": "antiferromagnetic"}, "notes_on_the_results": {"notes": ["In the calculated order, spins are opposed in all of the Pa–Pa pairs at 4.23 Å and in all at 4.25 Å. The real crystal's pattern can be another.", "It isn't an altermagnet, since an inversion takes one spin's atoms to the other's, which makes the two spins' bands the same at every k-point. None of the orders that were searched is one."]}}